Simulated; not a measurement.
{"formula": "CsSmCdSe3", "space_group": "Cmcm", "property": "relaxed structure and ground state", "method": {"name": "vdW-DF2", "program": "VASP 6.6.1", "in_general": "The crystal is relaxed with density functional theory in VASP, a plane-wave PAW code, using vdW-DF2, a nonlocal van der Waals functional, with spin. DFT starts from a learned potential's guess (PET-MAD or PET-OMat) where that lies near the starting structure, and from the starting structure too where the guess goes far. A few collinear magnetic orders are tried wherever a moment survives, and the relaxation keeps the starting symmetry unless such an order lowers it. All this is at 0 K, for perfectly ordered crystals, without zero-point energy, spin–orbit coupling or a Hubbard U. VASP gives the energies, forces and stresses, and our own optimiser moves the atoms and the cell, with the stress corrected for the finite cutoff.", "caveats": ["Holding 4f in the core can leave false steps in formation energy against La and Lu, which keep it in the valence. We haven't measured them in vdW-DF2. A frozen 4f shell overstates the lanthanides' contraction. In our r²SCAN tests against measured cells, insulators' volumes were typically 2% too large with Pr or Nd and 1 to 2% too small with Dy to Tm, against 0.5% too large with Y, La or Lu.", "Our PAW files hold the 4f electrons of Sm in the core, as those of a trivalent ion, so its 4f moments and levels are left out unless a method treats that shell by name."]}, "notes": ["Sm is calculated as trivalent, with its 4f electrons held in the core, so their moment and levels are left out.", "Holding 4f in the core can leave false steps in formation energy against La and Lu, which keep it in the valence. We haven't measured them in vdW-DF2. A frozen 4f shell overstates the lanthanides' contraction. In our r²SCAN tests against measured cells, insulators' volumes were typically 2% too large with Pr or Nd and 1 to 2% too small with Dy to Tm, against 0.5% too large with Y, La or Lu."], "structure": {"cell": {"a": 4.469, "b": 16.338, "c": 11.639}, "sites": [["Cs", "4c", 0, 0.259, 0.25], ["Sm", "4a", 0, 0, 0], ["Cd", "4c", 0, 0.5446, 0.25], ["Se", "4c", 0, 0.941, 0.25], ["Se", "8f", 0, 0.3778, 0.5467]], "relaxed_in": "vdW-DF2", "starting_structure": "a measured one from the Crystallography Open Database", "before_relaxation": {"space_group": "Cmcm", "cell": {"a": 4.3, "b": 15.779, "c": 11.201}, "sites": [["Cs", "4c", 0, 0.2575, 0.25], ["Sm", "4a", 0, 0, 0], ["Cd", "4c", 0, 0.5407, 0.25], ["Se", "4c", 0, 0.9397, 0.25], ["Se", "8f", 0, 0.3783, 0.5488]]}}, "values": {"volume_Å3_per_atom": 35.41, "density_g_per_cm3": 4.94, "formation_energy_eV_per_atom": -1.417, "band_gap_eV": 1.68, "least_direct_gap_eV": 1.68, "magnetic_order_without_4f_moments": "none"}, "measured": ["Measured at 153 K: a = 4.300 Å, b = 15.779 Å and c = 11.201 Å (Mitchell et al., Inorganic Chemistry, 2003; COD 4313791). The relaxed volume is 11.8% larger. In the measured cell, the relaxed fractional coordinates put every atom within 0.07 Å of its measured place."], "notes_on_the_results": {"notes": ["Relaxed CsSmCdSe₃: space group Cmcm, 12 atoms in the primitive cell, 35.41 Å³ per atom, 4.94 g/cm³", "Neighbours: Cs has 8 Se (2 at 3.72, 4 at 3.95 and 2 at 3.96 Å). Sm has 6 Se (4 at 3.05 and 2 at 3.07 Å) [SmSe₆ octahedron, angles 86 to 94°]. Cd has 4 Se (2 at 2.68 and 2 at 2.80 Å) [CdSe₄ tetrahedron, angles 106 to 124°]. Se1 has 2 Cd at 2.80 Å, 2 Sm at 3.07 Å and 2 Cs at 3.72 Å. Se2 has 1 Cd at 2.68 Å, 2 Sm at 3.05 Å and 3 Cs (2 at 3.95 and 1 at 3.96 Å). The shortest Sm–Cd distance is 3.74 Å.", "Formation energy: −1.417 eV per atom, from bcc Cs (space group Im-3m), rhombohedral Sm (space group R-3m), hcp Cd (space group P6_3/mmc) and trigonal Se (space group P3_121).", "Magnetism: no moments survive from a start with parallel spins. Sm's 4f moment is left out, since its 4f electrons are held in the core.", "Band gap (vdW-DF2): 1.68 eV, direct, at Γ."]}, "run_times": {"this_calculation": ["VASP, vdW-DF2 single point (12 atoms, 12 k-points, spin-polarised, light settings): 73 s on 16 vCPUs (AMD EPYC).", "The learned potential PET-OMat, finite-difference Hessian to precondition DFT's relaxation, 2 runs (12 atoms): 6 to 7 s each on 4 vCPUs (Intel Xeon).", "VASP, vdW-DF2 relaxation, 2 runs (12 atoms): 4.2 min (12 k-points, 5 steps) and 5.2 min (81 k-points, 3 steps) on 16 vCPUs.", "VASP, vdW-DF2 single point with band energies (12 atoms, 24 k-points, bands at 53 k-points): 2.8 min on 16 vCPUs (Intel Xeon).", "Together these used 3.6 vCPU-hours."]}}